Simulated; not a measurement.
{"formula": "Ca10(PO4)6Se", "space_group": "P-3", "property": "shifts of the vibrations at Γ with pressure", "method": {"name": "harmonic modes at Γ, from force constants by perturbation theory in r²SCAN, in cells with 2% less and more volume, with the shape and atoms relaxed", "program": "The DFT code, with our own scripts for the modes and their slopes", "known_error": "In our tests on 14 insulators without moments, half of 62 measured slopes, all under 10 cm⁻¹ per GPa, were met within 0.4, and nine in ten within 1.1."}, "notes": ["A Grüneisen parameter is −d ln ν/d ln V, and a slope is that times the frequency over the bulk modulus, both at zero pressure and 0 K.", "In our tests, two codes' Grüneisen parameters differed by up to 0.15 for lines above 170 cm⁻¹, and mostly by up to 0.4 for those from 90 to 150, and none under 90 was compared. For a line near 90 cm⁻¹ that pressure softens fast, they were −5.9 and −4.4.", "Polar modes are taken at their transverse frequencies.", "The remaining notes are on the crystal's structure and ground state.", "The gap in r²SCAN is typically 20 to 30% too narrow, by our tests."], "values": {"highest_mode_slope_cm-1_per_GPa": 5.5, "highest_mode_gruneisen_parameter": 0.43, "least_gruneisen_parameter_of_modes_from_50_cm-1": -0.2, "modes": [{"frequency_cm-1": 61, "symmetry": "Eu", "allowed_in": "infrared", "gruneisen_parameter": 0.7, "slope_cm-1_per_GPa": 0.5, "kinetic_energy_and_motion": "O 56%, Ca 32%"}, {"frequency_cm-1": 72, "symmetry": "Eg", "allowed_in": "Raman", "gruneisen_parameter": -0.2, "slope_cm-1_per_GPa": -0.2, "kinetic_energy_and_motion": "O 59%, Ca 36%"}, {"frequency_cm-1": 88, "symmetry": "Ag", "allowed_in": "Raman", "gruneisen_parameter": 3.5, "slope_cm-1_per_GPa": 3.5, "kinetic_energy_and_motion": "O 49%, Ca 46%"}, {"frequency_cm-1": 102, "symmetry": "Eu", "allowed_in": "infrared", "gruneisen_parameter": 0.8, "slope_cm-1_per_GPa": 1.0, "kinetic_energy_and_motion": "Se 34%, O 30%, Ca 29%"}, {"frequency_cm-1": 110, "symmetry": "Au", "allowed_in": "infrared", "gruneisen_parameter": 2.1, "slope_cm-1_per_GPa": 2.6, "kinetic_energy_and_motion": "Se 79%"}, {"frequency_cm-1": 112, "symmetry": "Eg", "allowed_in": "Raman", "gruneisen_parameter": 0.8, "slope_cm-1_per_GPa": 1.0, "kinetic_energy_and_motion": "Ca 47%, O 42%"}, {"frequency_cm-1": 125, "symmetry": "Au", "allowed_in": "infrared", "gruneisen_parameter": 2.0, "slope_cm-1_per_GPa": 2.9, "kinetic_energy_and_motion": "O 62%, Ca 19%, P 19%; shifts PO₄ groups"}, {"frequency_cm-1": 135, "symmetry": "Au", "allowed_in": "infrared", "gruneisen_parameter": 2.8, "slope_cm-1_per_GPa": 4.4, "kinetic_energy_and_motion": "Ca 46%, O 43%"}, {"frequency_cm-1": 138, "symmetry": "Ag", "allowed_in": "Raman", "gruneisen_parameter": 1.1, "slope_cm-1_per_GPa": 1.7, "kinetic_energy_and_motion": "O 66%, Ca 22%"}, {"frequency_cm-1": 141, "symmetry": "Eg", "allowed_in": "Raman", "gruneisen_parameter": 0.8, "slope_cm-1_per_GPa": 1.4, "kinetic_energy_and_motion": "O 41%, Ca 40%, P 19%"}, {"frequency_cm-1": 144, "symmetry": "Eu", "allowed_in": "infrared", "gruneisen_parameter": 0.9, "slope_cm-1_per_GPa": 1.5, "kinetic_energy_and_motion": "O 60%, Ca 24%"}, {"frequency_cm-1": 147, "symmetry": "Eg", "allowed_in": "Raman", "gruneisen_parameter": 2.6, "slope_cm-1_per_GPa": 4.3, "kinetic_energy_and_motion": "O 51%, Ca 42%"}, {"frequency_cm-1": 150, "symmetry": "Ag", "allowed_in": "Raman", "gruneisen_parameter": 2.4, "slope_cm-1_per_GPa": 4.0, "kinetic_energy_and_motion": "Ca 54%, O 30%, P 15%"}, {"frequency_cm-1": 151, "symmetry": "Au", "allowed_in": "infrared", "gruneisen_parameter": 1.6, "slope_cm-1_per_GPa": 2.7, "kinetic_energy_and_motion": "Ca 63%, O 36%"}, {"frequency_cm-1": 162, "symmetry": "Ag", "allowed_in": "Raman", "gruneisen_parameter": 1.6, "slope_cm-1_per_GPa": 3.0, "kinetic_energy_and_motion": "O 49%, Ca 41%"}, {"frequency_cm-1": 164, "symmetry": "Eg", "allowed_in": "Raman", "gruneisen_parameter": 1.4, "slope_cm-1_per_GPa": 2.6, "kinetic_energy_and_motion": "Ca 79%, O 17%"}, {"frequency_cm-1": 168, "symmetry": "Eu", "allowed_in": "infrared", "gruneisen_parameter": 2.3, "slope_cm-1_per_GPa": 4.5, "kinetic_energy_and_motion": "Ca 56%, O 32%"}, {"frequency_cm-1": 175, "symmetry": "Eu", "allowed_in": "infrared", "gruneisen_parameter": 2.43, "slope_cm-1_per_GPa": 4.9, "kinetic_energy_and_motion": "Ca 45%, Se 28%, O 25%"}, {"frequency_cm-1": 177, "symmetry": "Au", "allowed_in": "infrared", "gruneisen_parameter": 1.75, "slope_cm-1_per_GPa": 3.5, "kinetic_energy_and_motion": "O 56%, Ca 41%"}, {"frequency_cm-1": 187, "symmetry": "Eg", "allowed_in": "Raman", "gruneisen_parameter": 1.49, "slope_cm-1_per_GPa": 3.2, "kinetic_energy_and_motion": "O 57%, Ca 25%, P 18%"}, {"frequency_cm-1": 194, "symmetry": "Au", "allowed_in": "infrared", "gruneisen_parameter": 1.58, "slope_cm-1_per_GPa": 3.5, "kinetic_energy_and_motion": "Ca 55%, O 33%"}, {"frequency_cm-1": 200, "symmetry": "Eu", "allowed_in": "infrared", "gruneisen_parameter": 2.07, "slope_cm-1_per_GPa": 4.7, "kinetic_energy_and_motion": "Ca 54%, O 24%"}, {"frequency_cm-1": 203, "symmetry": "Ag", "allowed_in": "Raman", "gruneisen_parameter": 1.75, "slope_cm-1_per_GPa": 4.1, "kinetic_energy_and_motion": "O 52%, Ca 35%"}, {"frequency_cm-1": 204, "symmetry": "Eg", "allowed_in": "Raman", "gruneisen_parameter": 2.03, "slope_cm-1_per_GPa": 4.7, "kinetic_energy_and_motion": "O 55%, Ca 38%"}, {"frequency_cm-1": 213, "symmetry": "Au", "allowed_in": "infrared", "gruneisen_parameter": 1.03, "slope_cm-1_per_GPa": 2.5, "kinetic_energy_and_motion": "O 50%, Ca 44%"}, {"frequency_cm-1": 214, "symmetry": "Eu", "allowed_in": "infrared", "gruneisen_parameter": 1.24, "slope_cm-1_per_GPa": 3.0, "kinetic_energy_and_motion": "O 47%, Ca 42%"}, {"frequency_cm-1": 220, "symmetry": "Ag", "allowed_in": "Raman", "gruneisen_parameter": 0.82, "slope_cm-1_per_GPa": 2.1, "kinetic_energy_and_motion": "O 50%, Ca 33%, P 17%"}, {"frequency_cm-1": 223, "symmetry": "Ag", "allowed_in": "Raman", "gruneisen_parameter": 1.11, "slope_cm-1_per_GPa": 2.8, "kinetic_energy_and_motion": "Ca 52%, O 39%"}, {"frequency_cm-1": 241, "symmetry": "Au", "allowed_in": "infrared", "gruneisen_parameter": 1.4, "slope_cm-1_per_GPa": 3.8, "kinetic_energy_and_motion": "O 42%, Ca 39%, P 19%"}, {"frequency_cm-1": 243, "symmetry": "Eu", "allowed_in": "infrared", "gruneisen_parameter": 1.44, "slope_cm-1_per_GPa": 4.0, "kinetic_energy_and_motion": "Ca 69%, O 27%"}, {"frequency_cm-1": 243, "symmetry": "Ag", "allowed_in": "Raman", "gruneisen_parameter": 1.11, "slope_cm-1_per_GPa": 3.1, "kinetic_energy_and_motion": "Ca 71%, O 22%"}, {"frequency_cm-1": 244, "symmetry": "Eg", "allowed_in": "Raman", "gruneisen_parameter": 2.34, "slope_cm-1_per_GPa": 6.5, "kinetic_energy_and_motion": "O 60%, Ca 29%"}, {"frequency_cm-1": 251, "symmetry": "Eg", "allowed_in": "Raman", "gruneisen_parameter": 1.33, "slope_cm-1_per_GPa": 3.8, "kinetic_energy_and_motion": "Ca 66%, O 31%"}, {"frequency_cm-1": 257, "symmetry": "Au", "allowed_in": "infrared", "gruneisen_parameter": 1.82, "slope_cm-1_per_GPa": 5.4, "kinetic_energy_and_motion": "O 62%, Ca 31%"}, {"frequency_cm-1": 261, "symmetry": "Eu", "allowed_in": "infrared", "gruneisen_parameter": 2.18, "slope_cm-1_per_GPa": 6.5, "kinetic_energy_and_motion": "O 62%, Ca 27%"}, {"frequency_cm-1": 262, "symmetry": "Ag", "allowed_in": "Raman", "gruneisen_parameter": 1.9, "slope_cm-1_per_GPa": 5.7, "kinetic_energy_and_motion": "Ca 59%, O 38%"}, {"frequency_cm-1": 269, "symmetry": "Eu", "allowed_in": "infrared", "gruneisen_parameter": 1.52, "slope_cm-1_per_GPa": 4.7, "kinetic_energy_and_motion": "O 61%, Ca 35%"}, {"frequency_cm-1": 272, "symmetry": "Eg", "allowed_in": "Raman", "gruneisen_parameter": 2.24, "slope_cm-1_per_GPa": 7.0, "kinetic_energy_and_motion": "O 50%, Ca 43%"}, {"frequency_cm-1": 284, "symmetry": "Eu", "allowed_in": "infrared", "gruneisen_parameter": 1.77, "slope_cm-1_per_GPa": 5.8, "kinetic_energy_and_motion": "O 49%, Ca 43%"}, {"frequency_cm-1": 289, "symmetry": "Au", "allowed_in": "infrared", "gruneisen_parameter": 1.85, "slope_cm-1_per_GPa": 6.1, "kinetic_energy_and_motion": "O 63%, Ca 24%"}, {"frequency_cm-1": 290, "symmetry": "Ag", "allowed_in": "Raman", "gruneisen_parameter": 1.7, "slope_cm-1_per_GPa": 5.7, "kinetic_energy_and_motion": "O 79%, P 16%; turns PO₄ groups"}, {"frequency_cm-1": 300, "symmetry": "Eg", "allowed_in": "Raman", "gruneisen_parameter": 1.61, "slope_cm-1_per_GPa": 5.5, "kinetic_energy_and_motion": "Ca 47%, O 43%"}, {"frequency_cm-1": 314, "symmetry": "Ag", "allowed_in": "Raman", "gruneisen_parameter": 1.67, "slope_cm-1_per_GPa": 6.0, "kinetic_energy_and_motion": "Ca 67%, O 32%"}, {"frequency_cm-1": 326, "symmetry": "Au", "allowed_in": "infrared", "gruneisen_parameter": 1.43, "slope_cm-1_per_GPa": 5.3, "kinetic_energy_and_motion": "Ca 88%"}, {"frequency_cm-1": 427, "symmetry": "Ag", "allowed_in": "Raman", "gruneisen_parameter": 0.6, "slope_cm-1_per_GPa": 3.0, "kinetic_energy_and_motion": "O 96%; bends PO₄ groups"}, {"frequency_cm-1": 431, "symmetry": "Eg", "allowed_in": "Raman", "gruneisen_parameter": 0.61, "slope_cm-1_per_GPa": 3.0, "kinetic_energy_and_motion": "O 98%; bends PO₄ groups"}, {"frequency_cm-1": 435, "symmetry": "Eu", "allowed_in": "infrared", "gruneisen_parameter": 0.5, "slope_cm-1_per_GPa": 2.5, "kinetic_energy_and_motion": "O 97%; bends PO₄ groups"}, {"frequency_cm-1": 445, "symmetry": "Eg", "allowed_in": "Raman", "gruneisen_parameter": 0.71, "slope_cm-1_per_GPa": 3.6, "kinetic_energy_and_motion": "O 97%; bends PO₄ groups"}, {"frequency_cm-1": 446, "symmetry": "Ag", "allowed_in": "Raman", "gruneisen_parameter": 0.81, "slope_cm-1_per_GPa": 4.1, "kinetic_energy_and_motion": "O 94%; bends PO₄ groups"}, {"frequency_cm-1": 450, "symmetry": "Eu", "allowed_in": "infrared", "gruneisen_parameter": 0.65, "slope_cm-1_per_GPa": 3.3, "kinetic_energy_and_motion": "O 95%; bends PO₄ groups"}, {"frequency_cm-1": 455, "symmetry": "Au", "allowed_in": "infrared", "gruneisen_parameter": 0.53, "slope_cm-1_per_GPa": 2.8, "kinetic_energy_and_motion": "O 95%; bends PO₄ groups"}, {"frequency_cm-1": 476, "symmetry": "Au", "allowed_in": "infrared", "gruneisen_parameter": 0.61, "slope_cm-1_per_GPa": 3.3, "kinetic_energy_and_motion": "O 97%; bends PO₄ groups"}, {"frequency_cm-1": 554, "symmetry": "Eu", "allowed_in": "infrared", "gruneisen_parameter": 0.28, "slope_cm-1_per_GPa": 1.8, "kinetic_energy_and_motion": "O 76%, P 23%; bends PO₄ groups"}, {"frequency_cm-1": 557, "symmetry": "Au", "allowed_in": "infrared", "gruneisen_parameter": 0.32, "slope_cm-1_per_GPa": 2.0, "kinetic_energy_and_motion": "O 76%, P 23%; bends PO₄ groups"}, {"frequency_cm-1": 568, "symmetry": "Eu", "allowed_in": "infrared", "gruneisen_parameter": 0.33, "slope_cm-1_per_GPa": 2.1, "kinetic_energy_and_motion": "O 77%, P 22%; bends PO₄ groups"}, {"frequency_cm-1": 570, "symmetry": "Au", "allowed_in": "infrared", "gruneisen_parameter": 0.36, "slope_cm-1_per_GPa": 2.4, "kinetic_energy_and_motion": "O 74%, P 25%; bends PO₄ groups"}, {"frequency_cm-1": 571, "symmetry": "Eg", "allowed_in": "Raman", "gruneisen_parameter": 0.29, "slope_cm-1_per_GPa": 1.9, "kinetic_energy_and_motion": "O 76%, P 23%; bends PO₄ groups"}, {"frequency_cm-1": 581, "symmetry": "Ag", "allowed_in": "Raman", "gruneisen_parameter": 0.31, "slope_cm-1_per_GPa": 2.1, "kinetic_energy_and_motion": "O 78%, P 21%; bends PO₄ groups"}, {"frequency_cm-1": 583, "symmetry": "Eg", "allowed_in": "Raman", "gruneisen_parameter": 0.28, "slope_cm-1_per_GPa": 1.8, "kinetic_energy_and_motion": "O 77%, P 22%; bends PO₄ groups"}, {"frequency_cm-1": 587, "symmetry": "Ag", "allowed_in": "Raman", "gruneisen_parameter": 0.28, "slope_cm-1_per_GPa": 1.9, "kinetic_energy_and_motion": "O 80%, P 18%; bends PO₄ groups"}, {"frequency_cm-1": 591, "symmetry": "Eu", "allowed_in": "infrared", "gruneisen_parameter": 0.29, "slope_cm-1_per_GPa": 2.0, "kinetic_energy_and_motion": "O 74%, P 24%; bends PO₄ groups"}, {"frequency_cm-1": 601, "symmetry": "Eg", "allowed_in": "Raman", "gruneisen_parameter": 0.29, "slope_cm-1_per_GPa": 2.0, "kinetic_energy_and_motion": "O 77%, P 22%; bends PO₄ groups"}, {"frequency_cm-1": 606, "symmetry": "Au", "allowed_in": "infrared", "gruneisen_parameter": 0.32, "slope_cm-1_per_GPa": 2.2, "kinetic_energy_and_motion": "O 81%, P 18%; bends PO₄ groups"}, {"frequency_cm-1": 607, "symmetry": "Ag", "allowed_in": "Raman", "gruneisen_parameter": 0.36, "slope_cm-1_per_GPa": 2.5, "kinetic_energy_and_motion": "O 76%, P 21%; bends PO₄ groups"}, {"frequency_cm-1": 946, "symmetry": "Au", "allowed_in": "infrared", "gruneisen_parameter": 0.39, "slope_cm-1_per_GPa": 4.2, "kinetic_energy_and_motion": "O 97%; stretches P–O symmetrically"}, {"frequency_cm-1": 949, "symmetry": "Eu", "allowed_in": "infrared", "gruneisen_parameter": 0.41, "slope_cm-1_per_GPa": 4.4, "kinetic_energy_and_motion": "O 98%; stretches P–O symmetrically"}, {"frequency_cm-1": 950, "symmetry": "Eg", "allowed_in": "Raman", "gruneisen_parameter": 0.4, "slope_cm-1_per_GPa": 4.3, "kinetic_energy_and_motion": "O 98%; stretches P–O symmetrically"}, {"frequency_cm-1": 950, "symmetry": "Ag", "allowed_in": "Raman", "gruneisen_parameter": 0.41, "slope_cm-1_per_GPa": 4.5, "kinetic_energy_and_motion": "O 98%; stretches P–O symmetrically"}, {"frequency_cm-1": 1012, "symmetry": "Eu", "allowed_in": "infrared", "gruneisen_parameter": 0.43, "slope_cm-1_per_GPa": 5.0, "kinetic_energy_and_motion": "O 58%, P 42%; stretches P–O antisymmetrically"}, {"frequency_cm-1": 1012, "symmetry": "Eg", "allowed_in": "Raman", "gruneisen_parameter": 0.49, "slope_cm-1_per_GPa": 5.7, "kinetic_energy_and_motion": "O 58%, P 42%; stretches P–O antisymmetrically"}, {"frequency_cm-1": 1013, "symmetry": "Au", "allowed_in": "infrared", "gruneisen_parameter": 0.34, "slope_cm-1_per_GPa": 4.0, "kinetic_energy_and_motion": "O 57%, P 43%; stretches P–O antisymmetrically"}, {"frequency_cm-1": 1024, "symmetry": "Eg", "allowed_in": "Raman", "gruneisen_parameter": 0.34, "slope_cm-1_per_GPa": 4.0, "kinetic_energy_and_motion": "O 56%, P 44%; stretches P–O antisymmetrically"}, {"frequency_cm-1": 1032, "symmetry": "Ag", "allowed_in": "Raman", "gruneisen_parameter": 0.5, "slope_cm-1_per_GPa": 5.9, "kinetic_energy_and_motion": "O 58%, P 42%; stretches P–O antisymmetrically"}, {"frequency_cm-1": 1034, "symmetry": "Au", "allowed_in": "infrared", "gruneisen_parameter": 0.48, "slope_cm-1_per_GPa": 5.7, "kinetic_energy_and_motion": "O 62%, P 38%; stretches P–O antisymmetrically"}, {"frequency_cm-1": 1051, "symmetry": "Eu", "allowed_in": "infrared", "gruneisen_parameter": 0.41, "slope_cm-1_per_GPa": 4.9, "kinetic_energy_and_motion": "O 58%, P 42%; stretches P–O antisymmetrically"}, {"frequency_cm-1": 1061, "symmetry": "Eg", "allowed_in": "Raman", "gruneisen_parameter": 0.48, "slope_cm-1_per_GPa": 5.8, "kinetic_energy_and_motion": "O 58%, P 42%; stretches P–O antisymmetrically"}, {"frequency_cm-1": 1062, "symmetry": "Ag", "allowed_in": "Raman", "gruneisen_parameter": 0.42, "slope_cm-1_per_GPa": 5.1, "kinetic_energy_and_motion": "O 58%, P 42%; stretches P–O antisymmetrically"}, {"frequency_cm-1": 1066, "symmetry": "Eu", "allowed_in": "infrared", "gruneisen_parameter": 0.43, "slope_cm-1_per_GPa": 5.3, "kinetic_energy_and_motion": "O 56%, P 43%; stretches P–O antisymmetrically"}, {"frequency_cm-1": 1071, "symmetry": "Ag", "allowed_in": "Raman", "gruneisen_parameter": 0.41, "slope_cm-1_per_GPa": 5.0, "kinetic_energy_and_motion": "O 56%, P 43%; stretches P–O antisymmetrically"}, {"frequency_cm-1": 1128, "symmetry": "Au", "allowed_in": "infrared", "gruneisen_parameter": 0.43, "slope_cm-1_per_GPa": 5.5, "kinetic_energy_and_motion": "O 56%, P 43%; stretches P–O antisymmetrically"}], "bulk_modulus_GPa": 88, "percent_change_of_axes_for_1_percent_of_volume": {"a": 0.4, "c": 0.19}}, "structure": {"cell": {"a": 9.497, "c": 6.827}, "sites": [["Ca", "2d", "1/3", "2/3", 0.0124], ["Ca", "2d", "1/3", "2/3", 0.5204], ["Ca", "6g", 0.0128, 0.2626, 0.7496], ["P", "6g", 0.029, 0.4002, 0.2511], ["O", "6g", 0.0704, 0.3069, 0.4043], ["O", "6g", 0.0993, 0.3902, 0.0525], ["O", "6g", 0.1159, 0.5838, 0.302], ["O", "6g", 0.1569, 0.6734, 0.7551], ["Se", "1a", 0, 0, 0]], "relaxed_in": "r²SCAN", "starting_structure": "a measured one from the Crystallography Open Database"}, "ground_state": {"method": "r²SCAN", "program": "dft", "energy_above_hull_meV_per_atom": 0, "magnetic_order": "none"}, "notes_on_the_results": {"notes": ["A separate calculation of its harmonic spectrum, by frozen waves, found no imaginary mode at its own wavevectors."]}, "run_times": {"this_property": ["r²SCAN relaxation in a fixed cell, 7 runs (41 atoms, 96 k-points): from 22 s (2 steps) to 50 s (6 steps) on 16 vCPUs (AMD EPYC), summing to 4.4 min.", "r²SCAN DFPT Γ-point phonons with their ground state, 3 runs (41 atoms, 24 k-points): 79 s to 2.2 min each on 16 vCPUs (AMD EPYC), summing to 5.6 min.", "Together these used 2.7 vCPU-hours."]}}